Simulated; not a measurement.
{"material": "amorphous SiO₂/largely crystalline HfO₂ with an oxide layer of 75% Nb and 25% Ac", "family": "dipole layers between amorphous silica and largely crystalline hafnia", "design": {"dopant": "Ac", "codopant": "Nb", "share": 75}, "added_cations_1e14_per_cm2": {"Ac": 1.81, "Nb": 5.44}, "method": "Learned potentials made this structure. NEP89 quenched the two films, and PET-MAD relaxed them, and then, with every mass set to 25 u, melted the middle of the stack at 5000 K, held it at 3200 K for 4.5 ps, cooled it to 1400 K in 9 ps and then to 100 K, and relaxed it. r²SCAN at 500 eV (PAW, Γ point, dipole correction) then relaxed it for up to 12 steps, towards 0.12 eV/Å. Atoms tagged 0 stayed where the potentials put them, and those tagged 2 moved as one body. The undoped stacks' and crystalline oxides' values were calculated beforehand in the DFT code, with the same PAW files. A threshold shift is the vacuum step of a blank, which is the same stack with a layer of HfO₂, less this stack's.", "check_against_measurements": "This method missed its check: for six elements, differences between mean shifts were 0.32 V off, where 0.25 was allowed and predicting no change gives 0.44. That supports a large change's direction, and not its size. The other quantities are unchecked. No measured shift was compared for Ac. No measured shift was compared for Nb.", "limits": "There is no silicon channel, gate metal or fixed charge, and the layer was put at the interface by hand. The potentials have no explicit long-range electrostatics. PET-MAD's energies favour large dipoles more than r²SCAN's do, so it probably exaggerates differences between layers. The slab's free faces can set its gap. The melt's height is fixed by an assumed volume for each oxide, which the added thickness mostly repeats.", "note": "This is one small glass. Its step scatters from glass to glass by 0.6 to 1.2 V, depending on the layer, so only the mean of many is a prediction. A state's shares are as the DFT code divides it among the atoms, and another division would give other shares.", "zero_of_the_shifts": "The blank only adds HfO₂ to HfO₂, which should shift nothing, yet its vacuum step lies 0.26 ± 0.05 V from that of the stack with no layer, for an unknown cause. So the zero of these shifts is unsure by about that much, and those from the blank were mostly more negative than the measured ones. This layer's mean shift is negative from the blank and positive from the stack with no layer, so the calculation doesn't show which way it moves a threshold.", "threshold_shift_of_all_cells_V": {"mean": -0.181, "standard_error": 0.074, "cells": 128, "mean_from_the_stack_with_no_layer": 0.084}, "r2SCAN": {"vacuum_step_hafnia_less_silica_eV": -1.441, "slab_gap_eV": 3.629, "highest_filled_state_shares": {"O": 0.94, "Si": 0.0, "Hf": 0.03, "Nb": 0.02, "Ac": 0.01}, "lowest_empty_state_shares": {"O": 0.32, "Si": 0.01, "Hf": 0.02, "Nb": 0.64, "Ac": 0.01}, "threshold_shift_V": -0.381, "largest_force_left_eV_per_angstrom": 0.046, "dopants": {"Ac": {"effective_coordination_number": 6.88, "oxygen_bond_angstrom": 2.603, "share_of_its_oxygens_on_Si": 0.08, "share_of_its_oxygens_on_Hf": 0.54}, "Nb": {"effective_coordination_number": 4.48, "oxygen_bond_angstrom": 1.909, "share_of_its_oxygens_on_Si": 0.29, "share_of_its_oxygens_on_Hf": 0.29}}, "Si_O_Si_bridges": 44, "oxygens_on_one_Si": 8, "O_O_bonds": 0}, "structure_from_the_learned_potentials": {"cell_angstrom": [10.5, 10.5, 30.0], "elements": "O O Si O O O O O O Si Si Si Si O O Si O Si O O O Si Si O O Si O O Si O O O O Si O Si Si O O Si O O O O O O O O Si O O O Si O O O O Si Si Si Si O Si Si O O O O O Si O O Hf O O Hf O Hf Hf O O O Hf Hf O O Hf O Hf O Hf O O O Hf O Hf O O O O O Hf O O O O O O O O O O O O O O O O Hf O O Hf Hf O O O Hf O O Hf Hf O O O Hf O O Hf Hf O Hf Hf Hf O O O O Nb O Nb Nb O O Ac O Ac O O O Nb Nb O O Nb O O O O O", "tags": "11001001010010001110111011101010100111100110100101100101011000010011101021212121212121112222221211111221222211121111211111121122221122221221212211111111111111111111111111", "positions_angstrom": [[2.209, 0.336, 11.99], [4.431, 8.348, 10.028], [0.344, 5.976, 6.286], [9.718, 9.804, 5.474], [5.651, 3.549, 10.793], [4.152, 6.838, 7.973], [7.251, 0.693, 5.359], [9.891, 6.075, 13.82], [0.529, 8.757, 7.593], [7.146, 9.737, 11.234], [0.458, 9.596, 8.965], [3.5, 6.407, 6.546], [3.577, 4.743, 14.509], [6.832, 5.11, 6.836], [0.654, 3.058, 8.018], [5.507, 4.121, 6.704], [7.053, 10.44, 9.795], [9.653, 8.525, 11.34], [7.452, 5.096, 9.19], [6.113, 8.684, 7.978], [1.147, 1.247, 14.932], [5.899, 4.544, 9.532], [9.078, 5.74, 12.414], [4.323, 5.068, 6.089], [0.476, 8.852, 12.174], [1.887, 9.335, 11.555], [4.507, 4.537, 13.18], [5.189, 3.599, 8.212], [0.646, 2.089, 9.296], [5.562, 2.706, 5.832], [8.701, 2.928, 19.53], [8.28, 10.356, 7.562], [6.44, 0.295, 12.214], [6.818, 10.139, 8.245], [4.544, 0.043, 5.442], [2.196, 1.916, 11.732], [5.011, 3.294, 12.27], [6.741, 8.182, 11.007], [9.701, 9.004, 9.787], [5.759, 1.071, 5.996], [3.595, 9.379, 7.593], [2.453, 8.467, 15.342], [9.494, 4.289, 11.895], [9.48, 6.137, 7.216], [3.653, 2.418, 12.155], [8.721, 3.647, 7.566], [3.735, 7.748, 5.584], [1.744, 9.248, 9.938], [0.486, 8.895, 5.959], [9.879, 2.242, 10.317], [9.395, 6.928, 11.376], [1.92, 6.02, 6.764], [4.563, 8.34, 8.397], [8.695, 1.866, 12.713], [1.916, 9.595, 5.514], [5.297, 5.932, 10.21], [0.292, 7.362, 5.39], [5.345, 7.353, 10.98], [7.181, 1.387, 13.184], [8.717, 0.44, 6.091], [3.476, 9.358, 5.964], [0.119, 4.393, 5.807], [10.071, 3.192, 6.801], [9.824, 2.704, 11.884], [9.642, 1.796, 6.089], [0.574, 0.648, 8.589], [2.922, 8.355, 12.293], [2.007, 2.259, 10.146], [6.223, 2.671, 13.12], [8.234, 5.179, 7.703], [8.569, 9.527, 11.975], [5.866, 0.78, 7.592], [6.616, 5.949, 23.114], [8.378, 5.794, 18.864], [4.867, 7.062, 22.824], [4.766, 3.105, 16.835], [6.615, 4.576, 24.587], [4.883, 4.508, 20.488], [1.369, 3.285, 24.215], [6.425, 8.563, 19.962], [3.118, 4.576, 24.585], [4.843, 0.637, 19.142], [8.368, 8.535, 24.21], [3.065, 1.831, 19.366], [1.37, 9.79, 22.628], [10.226, 3.988, 15.826], [8.169, 4.639, 20.493], [3.184, 3.284, 20.784], [3.116, 5.949, 23.112], [3.117, 9.826, 24.587], [10.117, 0.702, 23.11], [10.117, 4.578, 24.587], [3.118, 2.135, 24.641], [6.618, 7.385, 24.639], [1.364, 9.551, 20.466], [1.369, 4.54, 22.631], [10.042, 6.971, 18.99], [1.397, 5.717, 18.968], [10.275, 1.729, 17.154], [4.739, 1.895, 15.3], [10.072, 8.329, 20.577], [8.366, 4.54, 22.632], [8.368, 3.285, 24.214], [6.553, 5.764, 21.025], [10.117, 2.137, 24.639], [3.116, 7.384, 24.637], [4.867, 1.814, 22.824], [10.117, 7.388, 24.638], [10.101, 5.484, 20.889], [1.365, 8.242, 18.735], [3.776, 8.062, 17.736], [8.366, 9.79, 22.626], [6.361, 9.647, 16.735], [8.657, 8.428, 18.457], [2.387, 3.715, 14.871], [3.236, 8.48, 20.522], [8.367, 7.064, 22.823], [4.726, 5.824, 18.926], [6.534, 3.294, 20.626], [6.641, 1.833, 19.245], [8.269, 0.455, 18.847], [6.691, 0.423, 20.971], [10.086, 1.597, 19.103], [6.617, 0.699, 23.114], [3.107, 5.777, 20.994], [3.024, 0.483, 21.003], [10.116, 9.828, 24.58], [1.368, 8.535, 24.211], [4.867, 9.787, 22.63], [1.369, 1.816, 22.824], [8.295, 9.474, 20.273], [1.478, 4.489, 20.569], [4.868, 4.538, 22.629], [6.618, 2.135, 24.64], [6.618, 9.826, 24.586], [4.868, 8.533, 24.213], [4.74, 3.112, 18.898], [8.367, 1.816, 22.823], [3.117, 0.699, 23.115], [3.037, 6.949, 19.197], [1.367, 7.065, 22.822], [4.905, 9.734, 20.554], [10.116, 5.95, 23.115], [4.868, 3.284, 24.212], [7.587, 5.846, 15.653], [6.562, 2.311, 17.316], [10.183, 6.742, 16.86], [7.159, 0.742, 14.672], [5.204, 0.109, 15.578], [4.608, 9.643, 14.158], [2.184, 9.275, 17.084], [3.598, 7.9, 14.002], [5.166, 7.221, 12.626], [7.739, 8.29, 14.444], [8.738, 10.256, 16.285], [5.186, 7.282, 15.186], [6.35, 7.303, 17.762], [2.882, 6.165, 14.2], [1.084, 2.81, 19.587], [0.477, 9.564, 16.574], [9.496, 5.64, 15.61], [1.231, 2.582, 15.994], [4.575, 4.767, 15.812], [10.174, 0.392, 20.825], [6.7, 6.914, 14.125], [2.755, 2.524, 17.334], [1.634, 0.28, 18.834], [0.852, 2.533, 12.446], [3.557, 0.0, 16.64], [7.505, 5.752, 12.79]]}, "structure_after_r2SCAN": {"cell_angstrom": [10.5, 10.5, 30.0], "elements": "O O Si O O O O O O Si Si Si Si O O Si O Si O O O Si Si O O Si O O Si O O O O Si O Si Si O O Si O O O O O O O O Si O O O Si O O O O Si Si Si Si O Si Si O O O O O Si O O Hf O O Hf O Hf Hf O O O Hf Hf O O Hf O Hf O Hf O O O Hf O Hf O O O O O Hf O O O O O O O O O O O O O O O O Hf O O Hf Hf O O O Hf O O Hf Hf O O O Hf O O Hf Hf O Hf Hf Hf O O O O Nb O Nb Nb O O Ac O Ac O O O Nb Nb O O Nb O O O O O", "tags": "11001001010010001110111011101010100111100110100101100101011000010011101021212121212121112222221211111221222211121111211111121122221122221221212211111111111111111111111111", "positions_angstrom": [[2.28, 0.32, 11.949], [4.415, 8.362, 10.017], [0.344, 5.976, 6.286], [9.718, 9.804, 5.474], [5.647, 3.587, 10.816], [4.152, 6.838, 7.973], [7.251, 0.693, 5.359], [9.841, 6.043, 13.754], [0.529, 8.757, 7.593], [7.136, 9.729, 11.224], [0.458, 9.596, 8.965], [3.5, 6.407, 6.546], [3.539, 4.718, 14.576], [6.832, 5.11, 6.836], [0.654, 3.058, 8.018], [5.507, 4.121, 6.704], [7.049, 10.444, 9.791], [9.66, 8.524, 11.321], [7.463, 5.082, 9.19], [6.113, 8.684, 7.978], [1.033, 1.085, 14.801], [5.904, 4.538, 9.528], [9.08, 5.714, 12.321], [4.323, 5.068, 6.089], [0.465, 8.904, 12.162], [1.897, 9.325, 11.54], [4.524, 4.518, 13.271], [5.189, 3.599, 8.212], [0.659, 2.084, 9.291], [5.562, 2.706, 5.832], [8.357, 2.811, 19.264], [8.28, 10.356, 7.562], [6.442, 0.303, 12.193], [6.818, 10.139, 8.245], [4.544, 0.043, 5.442], [2.226, 1.904, 11.711], [5.023, 3.309, 12.3], [6.724, 8.18, 10.98], [9.69, 9.024, 9.775], [5.759, 1.071, 5.996], [3.595, 9.379, 7.593], [2.428, 8.562, 15.205], [9.547, 4.266, 11.832], [9.48, 6.137, 7.216], [3.66, 2.457, 12.136], [8.721, 3.647, 7.566], [3.735, 7.748, 5.584], [1.737, 9.224, 9.926], [0.486, 8.895, 5.959], [9.894, 2.201, 10.313], [9.444, 6.918, 11.316], [1.92, 6.02, 6.764], [4.563, 8.34, 8.397], [8.711, 1.85, 12.708], [1.916, 9.595, 5.514], [5.294, 5.944, 10.136], [0.292, 7.362, 5.39], [5.334, 7.345, 10.931], [7.187, 1.38, 13.173], [8.717, 0.44, 6.091], [3.476, 9.358, 5.964], [0.119, 4.393, 5.807], [10.071, 3.192, 6.801], [9.845, 2.676, 11.872], [9.642, 1.796, 6.089], [0.574, 0.648, 8.589], [2.904, 8.3, 12.248], [2.021, 2.26, 10.131], [6.272, 2.693, 13.102], [8.234, 5.179, 7.703], [8.552, 9.492, 11.964], [5.866, 0.78, 7.592], [6.301, 5.773, 23.001], [8.069, 5.643, 18.771], [4.553, 6.887, 22.71], [4.289, 2.854, 16.64], [6.3, 4.4, 24.473], [4.591, 4.331, 20.353], [1.054, 3.11, 24.101], [6.153, 8.389, 19.849], [2.803, 4.401, 24.472], [4.515, 0.439, 19.11], [8.053, 8.36, 24.097], [2.785, 1.654, 19.295], [1.055, 9.615, 22.514], [10.024, 3.764, 15.546], [7.858, 4.46, 20.366], [2.901, 3.124, 20.674], [2.801, 5.773, 22.998], [2.802, 9.65, 24.473], [9.802, 0.527, 22.997], [9.802, 4.403, 24.474], [2.803, 1.96, 24.528], [6.303, 7.21, 24.526], [1.067, 9.375, 20.354], [1.054, 4.364, 22.517], [9.762, 6.795, 18.91], [1.107, 5.497, 18.854], [10.1, 1.543, 17.031], [4.528, 1.806, 15.008], [9.762, 8.142, 20.516], [8.051, 4.365, 22.518], [8.053, 3.109, 24.1], [6.251, 5.569, 20.915], [9.803, 1.962, 24.525], [2.802, 7.209, 24.523], [4.553, 1.638, 22.71], [9.803, 7.212, 24.525], [9.796, 5.293, 20.78], [1.066, 8.061, 18.7], [3.451, 7.884, 17.616], [8.051, 9.614, 22.513], [6.257, 9.424, 16.644], [8.434, 8.264, 18.343], [2.409, 3.607, 14.988], [2.959, 8.299, 20.421], [8.052, 6.889, 22.709], [4.416, 5.683, 18.85], [6.234, 3.102, 20.467], [6.294, 1.595, 19.101], [7.983, 0.293, 18.712], [6.4, 0.259, 20.845], [9.736, 1.47, 18.96], [6.302, 0.524, 23.0], [2.779, 5.608, 20.889], [2.69, 0.308, 20.917], [9.802, 9.653, 24.466], [1.054, 8.36, 24.097], [4.552, 9.611, 22.516], [1.054, 1.641, 22.71], [8.02, 9.299, 20.13], [1.169, 4.297, 20.464], [4.553, 4.362, 22.515], [6.303, 1.96, 24.526], [6.303, 9.651, 24.472], [4.553, 8.357, 24.099], [4.462, 2.937, 18.741], [8.052, 1.64, 22.709], [2.802, 0.524, 23.001], [2.713, 6.759, 19.101], [1.052, 6.89, 22.708], [4.627, 9.508, 20.464], [9.802, 5.775, 23.001], [4.553, 3.109, 24.099], [7.463, 5.648, 15.487], [5.974, 1.722, 17.113], [9.982, 6.5, 16.798], [7.133, 0.711, 14.647], [5.186, 0.112, 15.586], [4.668, 9.526, 14.19], [2.079, 9.226, 17.055], [3.566, 7.876, 13.984], [5.13, 7.151, 12.551], [7.702, 8.117, 14.33], [8.629, 9.924, 16.15], [5.14, 7.12, 15.105], [6.08, 7.069, 17.596], [2.816, 6.116, 14.262], [0.76, 2.578, 19.58], [0.388, 9.281, 16.459], [9.347, 5.469, 15.469], [0.995, 2.419, 15.857], [4.512, 4.67, 15.909], [9.875, 0.22, 20.659], [6.618, 6.778, 13.977], [2.381, 2.322, 17.305], [1.465, 0.061, 18.692], [0.872, 2.495, 12.438], [3.514, -0.066, 16.61], [7.49, 5.686, 12.616]]}, "run_times": ["melt and quench of 2 cells with the learned potential PET-MAD, 64 runs (170 atoms): 3,037 to 6,193 s each on 4 vCPUs (AMD EPYC, Intel Xeon).", "r²SCAN relaxation, 128 runs (170 atoms): 350 to 2,711 s each on 16 vCPUs (AMD EPYC, Intel Xeon).", "HSE06 single point, 4 runs (170 atoms): 1,071 to 3,193 s each on 16 vCPUs (AMD EPYC, Intel Xeon)."]}